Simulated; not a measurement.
{"formula": "WMo3", "space_group": "Fm-3m", "property": "orbital make-up of the electronic states", "method": {"name": "r²SCAN, with Löwdin's projections of the states", "program": "our DFT code", "known_error": "In our tests on 61 crystals, our DFT code and VASP agreed within 0.05 eV on a centre and 1 point on a share nine times in ten, but another choice of orbitals often changes a share by 10 to 60% of itself, and typically moves a centre by 0.1 eV, or by 0.3 for an early metal's d and 0.7 for a metal's p."}, "notes": ["Our DFT code projects the states on free atoms' orbitals, made orthogonal by Löwdin's method, and our own script averages over energy, so counts and shares are approximate.", "A shell's centre is the mean energy of the middle 80% of its filled states, over all its element's atoms, and its marks are the means around their 10% and 90% points. Its count includes its share of the bonds, so a formally empty shell has one too.", "Energies are from the Fermi level, and states are counted down to −17 eV. A shell may have gaps between its marks, so its centre is a mean and needn't be a level. Weight in a distant band can pull a mark far out, and the centre too.", "Densities of states are of both spins, and are converged to about 5%, except beside narrow peaks and in dips. Those at the Fermi level are averaged over about 0.1 eV, so beside a steep edge they take in its tail.", "The rest of the states lies in shells that aren't named, such as most elements' outer s, or in no orbital, as between the atoms. Most metals' empty p shells aren't projected on, so their neighbours' counts and shares take in part of that weight.", "These states are calculated without spin–orbit coupling, which would split W 5d."], "structure": {"cell": {"a": 6.311}, "sites": [["W", "4a", 0, 0, 0], ["Mo", "4b", 0.5, 0.5, 0.5], ["Mo", "8c", 0.25, 0.25, 0.25]], "relaxed_in": "r²SCAN", "starting_structure": "a calculated one from the Open Quantum Materials Database"}, "values": {"filled_shells": {"W 5d": {"electrons_per_atom": 4.8, "centre_eV": -3.05, "lower_mark_eV": -4.8, "upper_mark_eV": -1.2}, "Mo 4d": {"electrons_per_atom": 5.2, "centre_eV": -3.02, "lower_mark_eV": -5.0, "upper_mark_eV": -1.1}}, "states_at_the_fermi_level_per_eV_per_atom": 0.53, "mean_states_per_eV_per_atom_in_ranges_from_the_fermi_level": {"−1.5 to 0 eV": 0.55, "−0.3 to 0 eV": 0.46, "0 to 0.3 eV": 0.48, "0 to 1.5 eV": 0.87}, "shares_at_the_fermi_level_percent": {"Mo 4d": 72, "W 5d": 17, "the rest": 11}, "states_at_the_fermi_level_per_eV_per_atom_of_its_element": {"W 5d": 0.36, "Mo 4d": 0.51}}, "ground_state": {"method": "r²SCAN", "program": "our DFT code", "energy_above_hull_meV_per_atom": 1, "magnetic_order": "none"}, "notes_on_the_results": {"notes": ["Within 1.5 eV of the Fermi level the density of states, per eV and atom and averaged over about 0.1 eV, is highest (1.21) at +1.30 eV. Within 1.5 eV of the Fermi level it is lowest (0.44) at −0.65 eV."]}, "run_times": {"this_property": ["Our DFT code, r²SCAN single point with density of states (4 atoms, 10×10×10 k-mesh, 18×18×18 k-mesh for the density of states): 10 s on 4 vCPUs (AMD EPYC)."]}}